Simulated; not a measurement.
{"formula": "HfVPd6", "space_group": "P4/mmm", "property": "electric field gradients and quadrupole couplings", "method": {"name": "r²SCAN", "program": "dft", "known_error": "In our tests on 74 crystals, none a known magnet or with a U, 83 quadrupole couplings lay typically 10% from the measured ones, but small ones can be far off, and in four salts with nearly degenerate d orbitals Fe's Mössbauer splittings were mostly 1.6 to 3 times too large."}, "notes": ["Spin–orbit coupling is left out, which can move the gradients at and beside Hf. In our tests it moved some heavy elements' by next to nothing, and Bi's in Bi₂Se₃ by over half.", "The gradients are those of the magnetic state, whose order, uneven filling of the orbitals or slight distortion can give a site a gradient or an asymmetry that the structure's symmetry forbids.", "The remaining notes are on the crystal's structure and ground state.", "r²SCAN can give a metal moments that are too large, or that the real one lacks, and can choose the wrong order."], "caution": "Some of these results are doubtful; see the notes after them.", "structure": {"cell": {"a": 3.94, "c": 7.851}, "sites": [["Hf", "1a", 0, 0, 0], ["V", "1b", 0, 0, 0.5], ["Pd", "1c", 0.5, 0.5, 0], ["Pd", "1d", 0.5, 0.5, 0.5], ["Pd", "4i", 0, 0.5, 0.2543]], "relaxed_in": "r²SCAN", "starting_structure": "a calculated one from the Alexandria database"}, "values": {"sites": null}, "ground_state": {"method": "r²SCAN", "program": "dft", "energy_above_hull_meV_per_atom": 3, "magnetic_order": "ferromagnetic"}, "notes_on_the_results": {"notes": ["The gradients are for atoms at rest. Vzz is the tensor's principal value of largest size, in 10²¹ V/m², and η its asymmetry. C_Q is the size of eQVzz/h, for ⁵¹V, which has spin 7/2 and Q = −52 mb (Stone, IAEA, INDC(NDS)-0833, 2021). A site's number counts its element's sites in the structure's order. None is given as a value, since a gradient at V didn't settle.", "The gradient at V didn't settle, since its Vzz of about −0.77 changes by 0.32 on a coarser mesh of k-points.", "Vzz at other sites: Hf +0.06, Pd1 −9.86, Pd2 −6.33, Pd3 −8.08. Vzz at Hf is unsure, since it changes much with the k-points.", "At another element's site that isn't called unsure, a coarser mesh of k-points may change the gradient by up to a quarter, or by 0.04 × 10²¹ V/m² where it is small."]}, "run_times": {"this_property": ["r²SCAN single point with electric field gradients, 2 runs (8 atoms, spin-polarised): 61 s (1,536 k-points) and 82 s (3,150 k-points) on 16 vCPUs (AMD EPYC)."]}}